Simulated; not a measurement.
{"formula": "BaRhAgSn2", "space_group": "I-4m2", "property": "electric field gradients and quadrupole couplings", "method": {"name": "r²SCAN", "program": "dft", "known_error": "In our tests on 74 crystals, 83 quadrupole couplings of various elements lay typically 10% from the measured ones, and within 25% four times in five, though small ones can be far off."}, "notes": ["The gradients are for atoms at rest. Vzz is the tensor's principal value of largest size. A coupling is the size of eQVzz/h, for the isotope's tabulated quadrupole moment Q (Stone, IAEA, INDC(NDS)-0833, 2021).", "Spin–orbit coupling is left out, which can move the gradients at and beside Sn. In our tests it moved some heavy elements' by next to nothing, and Bi's in Bi₂Se₃ by over half."], "caution": "Some of these results are doubtful; see the notes after them.", "structure": {"cell": {"a": 4.774, "c": 11.256}, "sites": [["Ba", "2a", 0, 0, 0], ["Rh", "2c", 0, 0.5, 0.25], ["Ag", "2d", 0, 0.5, 0.75], ["Sn", "4e", 0, 0, 0.3623]], "relaxed_in": "r²SCAN", "starting_structure": "a calculated one from the Open Quantum Materials Database"}, "values": {"sites": {"Ba": {"Vzz_1e21_V_per_m2": -3.61, "asymmetry": 0.0, "Vzz_axis": "along c", "isotope": "137Ba", "quadrupole_coupling_size_MHz": 20.6, "highest_NQR_line_MHz": 10.3}, "Rh": {"Vzz_1e21_V_per_m2": null}, "Ag": {"Vzz_1e21_V_per_m2": 2.77, "asymmetry": 0.0}, "Sn": {"Vzz_1e21_V_per_m2": 12.3, "asymmetry": 0.61}}}, "ground_state": {"method": "r²SCAN", "program": "dft", "energy_above_hull_meV_per_atom": 105, "magnetic_order": "none"}, "notes_on_the_results": {"notes": ["In 10²¹ V/m², Vzz comes out as +0.11 (asymmetry 0.00) at Rh. That isn't given as a value, since it changes much with the k-points.", "At Ag and Sn, a coarser mesh of k-points may change the gradient by up to a quarter, or by 0.04 × 10²¹ V/m² where it is small."]}, "run_times": {"this_property": ["r²SCAN single point with electric field gradients, 2 runs (5 atoms): 43 s (1,600 k-points) and 81 s (3,200 k-points) on 4 vCPUs (Intel Xeon)."]}}